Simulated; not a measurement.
{"formula": "Ba4Hf3O10", "space_group": "I4/mmm", "property": "point defect", "of": {"defect": "Al on Hf's site", "site": ["Hf", "4e", 0, 0, 0.1394]}, "method": {"name": "r²SCAN supercell at one k-point, searched from several starting structures in PBEsol, relaxed in VASP, given its energies by single points in our DFT code, corrected for its size, and set against HSE06's band edges", "program": "VASP 6.6.1 for the supercells' structures, with our DFT code for their energies, our DFT code for the band edges and the permittivity, and pydefect 0.10.1 for the correction", "known_error": "Twenty-four acceptors' levels were 0.26 eV from measured ones on average, and mostly too deep, and localised holes were up to 0.8 eV too deep; formation energies were 0.5 eV off for Schottky and Frenkel pairs, nearly all in halides, and a like calculation of neutral oxygen vacancies was 0.8 eV off. All those tests but the oxygen vacancies' had VASP's energies for the supercells, and not our DFT code's. The cells weren't relaxed again in our DFT code, which would usually change the energies only slightly. A capture's relaxation and emission peak are more sensitive to that."}, "notes": ["Charges from +1 to −1 were calculated, in a supercell of 85 atoms whose images lie 9.3 Å apart. There, at one mean-value k-point, away from Γ, VASP relaxed nine defect structures with PBEsol, and then, with r²SCAN, the best at each charge that the defect held. A relaxation stops, often at its first step in the second functional, once it is predicted to gain under 4 meV more in the first or 8 meV in the second, and that gain is counted. One that runs out of steps may have up to 50 meV left. The size correction (after Kumagai and Oba) uses a static permittivity of 24 to 35 by axis. Of two sites it is on the one that is lowest at a charge of −1, by 0.04 eV in PBEsol. Its other charges were started only there, and on another site its levels may differ.", "The remaining notes are on the crystal's structure and ground state.", "The gap in r²SCAN is typically 20 to 30% too narrow, by our tests."], "caution": "Some of these results are doubtful; see the notes after them.", "values": {"host_band_gap_eV": 5.19, "stable_charges": null, "transition_levels": [{"charges": "+1/0", "above_valence_band_eV": null, "below_conduction_band_eV": null}, {"charges": "0/-1", "above_valence_band_eV": null, "below_conduction_band_eV": null}], "formation_energy_with_fermi_level_at_valence_band_top_eV": {"+1": null, "0": 1.49, "-1": 2.67}, "formation_energy_with_fermi_level_in_mid_gap_eV": 0.08, "growth_for_these_energies": {"favours_the_defect": "most", "chemical_potentials_from_elements_at_0_K_eV": {"Al": -7.17, "Hf": -10.37}, "in_equilibrium_with": ["O₂ gas at 1000 K and 1 bar", "solid Ba₃Hf₂O₇ from the Materials Project", "solid Ba₃Al₄O₉ (structure by analogy)"]}, "unpaired_electrons": {"+1": null, "0": 1, "-1": 0}, "capture_of_a_carrier": {"charge_before": 0, "captures": "electron", "zero_phonon_line_eV": 4.01, "relaxation_energy_eV": 1.02, "mean_phonon_energy_meV": 53, "huang_rhys_factor": 19.4, "classical_barrier_to_nonradiative_capture_eV": 2.17, "emission_peak_if_radiative_eV": 2.98, "emission_width_at_300_K_eV": 0.62}}, "structure": {"cell": {"a": 4.175, "c": 30.163}, "sites": [["Ba", "4e", 0, 0, 0.2963], ["Ba", "4e", 0, 0, 0.4312], ["Hf", "2a", 0, 0, 0], ["Hf", "4e", 0, 0, 0.1394], ["O", "4c", 0, 0.5, 0], ["O", "4e", 0, 0, 0.0693], ["O", "4e", 0, 0, 0.2082], ["O", "8g", 0, 0.5, 0.1386]], "relaxed_in": "r²SCAN", "starting_structure": "a calculated one from the Alexandria database"}, "ground_state": {"method": "r²SCAN", "program": "our DFT code", "energy_above_hull_meV_per_atom": 0, "magnetic_order": "none"}, "notes_on_the_results": {"notes": ["Aligned by the mean electrostatic potential, HSE06's valence-band top lies 0.72 eV below r²SCAN's, and its conduction-band bottom 0.34 eV above r²SCAN's, whose gap is 4.13 eV with the supercell's settings. These values leave out spin–orbit coupling, which narrows the ground state's gap by 0.04 eV. Unless it is said below, a deep level stays put while those edges move, so its depth changes by that edge's shift.", "The formation energies and levels are from single points in our DFT code with r²SCAN, at the same k-point, on the structures that VASP relaxed: the perfect cell's and the defect's at charges of +1, 0 and −1, and also as the trapped hole distorts it. The elements' energies are our DFT code's too, as the chemical potentials are. The structures, the spins, the orbitals that decide which states count and the relaxation that follows a capture are VASP's. So are r²SCAN's own gap and band edges above, and the energy by which the perfect crystal traps a carrier, which therefore compares only roughly with the energies here.", "The level (+1/0) isn't settled, since if the localised hole comes out too deep, it comes out too near the valence band. At the level (0/−1) the hole is localised on a single O (one with 1 Al and 5 Ba neighbours). Its energy is taken from the orbital that it empties, in the distorted cell with that orbital filled, since r²SCAN would spread it out, and moves with the valence-band top from r²SCAN to HSE06.", "At a charge of −1, it has 6 O at 1.98 to 2.04 Å, where Hf had 6 O at 2.08 to 2.11 Å. At a charge of +1, it has 6 O at 1.82 to 2.04 Å, where Hf had 6 O at 2.08 to 2.11 Å, and lies 0.3 Å off the site, and one O atom has moved 0.9 Å off its site. At a charge of 0 the defect has the localised hole. 67% of its orbital is on one O, with 16% on another O nearby. The first O's bond to Al, of 1.98 Å, shortens by 0.03 Å, and its 5 bonds to Ba, of 2.76 to 2.86 Å, lengthen by between 0.05 and 0.23 Å.", "At a charge of 0 the defect can capture an electron from the conduction-band bottom, which frees 4.01 eV. The atoms then move, by 3.0 amu^½ Å in mass-weighted distance, and give 1.02 eV to phonons, so the emission peaks at 2.98 eV. Of that relaxation, 0.34 eV is the correction for the cell's size, mostly for the ions' polarisation beyond it. The motion and its forces are only those within the cell. By the forces that set off that motion, the phonons' mean energy is 53 meV, and so the Huang–Rhys factor is 19. That makes the band 0.55 eV wide at half its height in the cold, and 0.62 eV at 300 K. The two states' parabolas cross 2.2 eV up, which is the classical barrier to capture without light. Any error in HSE06's gap passes into these energies. Stiff modes rule the phonons' mean energy, so the Huang–Rhys factor is a lower bound. In our tests in GaN, this method's emission peaks were 0.15 to 0.9 eV too low.", "By this method a hole also traps itself in the perfect crystal, by 0.47 eV, so no more than the rest of its depth binds it to the defect.", "O₂ is taken as no richer than at 1000 K and 1 bar, and all else is at 0 K. With the Fermi level less than 2.52 eV below the conduction-band bottom its energy is below zero, so it would form until it had pushed the Fermi level back.", "The charge 0 is stable by only 0.25 eV, which is within this method's error, so it may not be stable at all. This Al has no valence electron left to give once the defect's charge is −1, so at +1 the further holes are on the host's atoms, some of which may have formed a new bond. Only the nearest neighbours are listed, so longer bonds may be left out. HSE06 often makes so wide a gap too narrow, by a few tenths of an eV or, in the widest, by over 2 eV, so levels may lie further from one edge or both than is given, and one just inside the true gap may be missed. The edges' error also passes into the formation energies of charged states, and of those with a shallow or localised carrier.", "With two or more holes, this defect may have a lower structure than the search found, since two O atoms can then bond, and not every pair was tried. So the values that this is likeliest to change aren't given, and the others are for the structures that were found."]}, "run_times": {"this_property": ["Our DFT code, r²SCAN single point, 6 runs: from 12 s (17 atoms, 49 k-points) to 2.2 min (85 atoms, 1 k-point, spin-polarised) on 4 vCPUs, summing to 7.1 min.", "Our DFT code, HSE06 single point with band energies (17 atoms, 25 k-points, bands at 3 k-points): 51 s on 16 vCPUs (AMD EPYC).", "Our DFT code, r²SCAN single point with band energies, 2 runs (17 atoms, 81 k-points): 15 s (bands at 4 k-points) and 45 s (bands at 15 k-points) on 4 vCPUs.", "Our DFT code, r²SCAN DFPT Γ-point phonons, permittivity and Born charges with their ground state (17 atoms, 49 k-points, further k-points of its own for the field's response): 48 s on 16 vCPUs (AMD EPYC).", "pydefect, finite-size charge corrections, 17 runs: 2 to 4 s each on 4 vCPUs (AMD EPYC), summing to 45 s.", "Its runs, timed or not, include those on the perfect crystal, and any on an element, but not those behind its hull of competing phases."]}}